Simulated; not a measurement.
{"formula": "Ba2MgRh", "space_group": "R3m", "property": "optical response and colour of a metal", "method": {"name": "r²SCAN+rVV10", "program": "dft", "known_error": "In our tests on 21 metals, its reflectance near 633 nm missed the measured one by 4 percentage points in the median, but by 19 to 28 in copper, TiN and AuAl₂, and in an earlier test by 38 in VN."}, "notes": ["The spectrum is that of independent particles, without local fields or spin–orbit coupling. The free electrons' damping isn't calculated, but taken as 0.1 eV. The transitions between bands are smeared by 0.1 eV, and their lifetimes, which would smooth peaks and dips, are left out.", "A reflectance is a flat surface's at normal incidence, and the colour is that of its mirror reflection in daylight. They and ε are means over polarisations. The film is free-standing and has that mean ε, and the sunlight is AM1.5G. The sphere is far smaller than the wavelength, and a value for a range is a mean over photon energy. The dip is the lowest clear local minimum from 390 to 750 nm, and its place is only rough.", "These are the figures of the magnetic order that is given, and can change much with that order. The plasma energy and colour can be far off if the moments are false. Local fields would change ε most for light polarised perpendicular to its layers.", "The lowest plasmon is taken as the first energy at which ε₁ rises through zero with an ε₂ under 2, or under 5 if that zero is sharp. The strongest peak of energy loss can lie far higher.", "The remaining notes are on the crystal's structure and ground state.", "r²SCAN+rVV10 can give a metal moments that are too large, or that the real one lacks, and can choose the wrong order."], "caution": "The crystal's structure or ground state is in some doubt; see the notes after the results.", "values": {"unscreened_plasma_energy_of_free_electrons_eV": 2.46, "least_unscreened_plasma_energy_over_polarisations_eV": 2.28, "polarisation_of_plasmon_and_onset": "across c", "lowest_plasmon_eV": 6.29, "interband_onset_eV": null, "reflectance_percent": {"450 nm": 49, "550 nm": 49, "633 nm": 47, "650 nm": 48}, "permittivity_at_633_nm": {"ε1": -0.82, "ε2": 12}, "dip_in_reflectance": {"wavelength_nm": 610, "reflectance_percent": 46}, "interband_ε2": {"0.5 eV": 38, "0.75 eV": 25, "1 eV": 23, "1.25 eV": 17, "1.5 eV": 16, "2 eV": 12, "3 eV": 8.6, "5 eV": 2.5}, "plasmonic_quality_−ε1/ε2_at_633_nm": 0.07, "colour_CIELAB": {"L*": 75, "a*": -3, "b*": -1, "C*": 3}, "sunlight_absorbed_by_an_opaque_piece_percent": 48, "daylight_through_a_10_nm_film_percent": 34, "width_of_hyperbolic_range_eV": 0.0, "absorption_of_a_small_sphere_in_water_um2_per_um3": {"400 to 700 nm": 25, "700 to 1350 nm": 7.7}, "mean_interband_ε2_from_800_to_2500_nm": 22}, "structure": {"cell": {"a": 4.582, "c": 25.166}, "sites": [["Ba", "3a", 0, 0, 0], ["Ba", "3a", 0, 0, 0.1723], ["Mg", "3a", 0, 0, 0.4196], ["Rh", "3a", 0, 0, 0.7534]], "relaxed_in": "r²SCAN+rVV10", "starting_structure": "a calculated one from the Alexandria database"}, "ground_state": {"method": "r²SCAN+rVV10", "program": "dft", "energy_above_hull_meV_per_atom": 88, "magnetic_order": "ferromagnetic", "kind_of_order_is_decided_in_this_method": false}, "notes_on_the_results": {"notes": ["The free electrons' plasma energy is 2.46 eV (2.5 across c and 2.3 along c). The plasmon is given for light polarised across c, where the crystal conducts best. With the transitions between bands, the lowest plasmon lies at 6.29 eV, where that polarisation's ε₁ rises through zero and ε₂, with the free electrons' part, is 1.4. By axis, the lowest plasmons are: 6.29 eV across c and 6.81 eV (a zero at 0.65 eV is too damped) along c.", "Up to 8 eV, the mean ε₂ of the transitions between bands has a local peak of 2.9 at 4.8 eV. For light polarised across c, the ε₂ of the transitions between bands is already over 1 at 0.3 eV, the lowest energy that is looked at, so no onset is given. A clear window, in which it stays under 1 just above the plasmon, is looked for only where the plasmon lies under 5 eV.", "At 633 nm, by axis, ε is −2.1 + 12i across c and 1.7 + 12i along c. Depending on the polarisation, it reflects 50% across c and 42% along c, a contrast of 8 points.", "Between 0.5 and 5 eV, a small sphere of it in water absorbs with its most prominent peak at 3.98 eV, where its cross-section for each volume is 165 μm² per μm³ and ε is −2.9 + 2.0i for the polarisation that absorbs most. The sphere's plasmon needs ε₁ near −3.5 and a small ε₂.", "From 0.66 eV to 2.28 eV, ε₁ is negative for one polarisation and positive for another, and that is the widest of several such stretches. But to count as hyperbolic it has to be larger in size than ε₂ in both, and no such range is 0.05 eV wide. Within that stretch it comes nearest at 1.67 eV, where ε is −3.0 + 16i across c and 3.4 + 16i along c.", "The remaining notes are on the crystal's structure and ground state.", "The magnetic order is undecided, since no order with opposed spins was tried."]}, "run_times": {"this_property": ["r²SCAN+rVV10 single point with independent-particle optics (4 atoms, 1,728 k-points, 81 bands, k·p interpolation between the k-points, spin-polarised): 80 s on 16 vCPUs (AMD EPYC)."]}}